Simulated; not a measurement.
{"formula": "Li10N3Cl", "space_group": "P-6m2", "property": "effective masses", "method": {"name": "r²SCAN without spin–orbit coupling or phonons, as the bare bands' conductivity masses, averaged over each edge's carriers at 300 K", "program": "The DFT code and BoltzTraP2 26.3.1", "known_error": "In our tests against HSE06 with spin–orbit coupling, r²SCAN's mean masses were 8% off for the electrons of 12 semiconductors and 13% off for the holes of nine, which were mostly too light."}, "notes": ["A carrier's mass is the harmonic mean over directions.", "The distance to the next band is the least at one k-point, among the states within 0.1 eV of the edge.", "The remaining notes are on the crystal's structure and ground state.", "The gap in r²SCAN is typically 20 to 30% too narrow, by our tests."], "structure": {"cell": {"a": 7.325, "c": 3.815}, "sites": [["Li", "1a", 0, 0, 0], ["Li", "3j", 0.1678, 0.8322, 0], ["Li", "3j", 0.555, 0.445, 0], ["Li", "3k", 0.8417, 0.1583, 0.5], ["N", "3j", 0.8418, 0.1582, 0], ["Cl", "1d", "1/3", "2/3", 0.5]], "relaxed_in": "r²SCAN", "starting_structure": "a calculated one, made by putting other elements into a structure from the Materials Project or the Crystallography Open Database and relaxing it with the learned potential PET-OMat"}, "values": {"electron_mass_mₑ": 0.4, "electron_masses_by_direction_mₑ": {"in the ab plane": 0.41, "along c": 0.38}, "electron_density_of_states_mass_mₑ": 0.42, "effective_density_of_conduction_states_at_300_K_per_cm3": 6.8e+18, "conduction_bottom_at": "Γ", "distance_to_the_next_conduction_band_eV": 1.39, "hole_mass_mₑ": 2.7, "hole_masses_by_direction_mₑ": {"in the ab plane": 2.5, "along c": 3.0}, "hole_density_of_states_mass_mₑ": 3.6, "effective_density_of_valence_states_at_300_K_per_cm3": 1.7e+20, "valence_top_at": "H", "distance_to_the_next_valence_band_eV": 0.18}, "ground_state": {"method": "r²SCAN", "program": "dft", "energy_above_hull_meV_per_atom": 17, "magnetic_order": "none"}, "run_times": {"this_property": ["r²SCAN single point with band energies, 2 runs (14 atoms, 96 k-points): 15 s (bands at 42 k-points) and 18 s (bands at 53 k-points) on 4 vCPUs (Intel Xeon).", "r²SCAN single point with band energies, 3 runs (14 atoms, 96 k-points): from 6 s (bands at 122 k-points) to 11 s (bands at 320 k-points) on 16 vCPUs, summing to 23 s.", "BoltzTraP2, band interpolation and Boltzmann transport (14 atoms, 5 bands, 177 irreducible k-points): 7 s on 4 vCPUs (AMD EPYC).", "Together these used 8.8 vCPU-minutes."]}}